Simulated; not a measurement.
{"formula": "BaLa2Mn6Si6", "space_group": "I4/mmm", "property": "magnetic ground state among collinear orders", "method": {"name": "r²SCAN", "program": "dft", "known_error": "On metals of V to Ni other than oxides and halides in our tests, it told rightly whether a magnet has a net moment or is an antiferromagnet in 82 of 96, made strong magnets' net moments 14% too large on average, and gave moments to 13 of 22 that have no magnetic order. Its competing phases and elements may have used any of our builds. Put on one zero, their energies agreed within 0.13 meV per atom in nine of ten, but about one magnetic run in fifty ended in another state."}, "notes": ["The moments are spins alone, and a site's is that within a sphere whose radius is about 0.4 of its atom's shortest bond.", "A label such as Mn1 counts that element's sites, in the structure's order.", "Plain r²SCAN's moments in the antiferromagnetic metals that we tested were about right where the measured ones are large, but 1 to 2 μB too high where those are about 2 μB or less. Plain r²SCAN also gives moments, small or large, to many metals that have no magnetic order.", "r²SCAN's large moments on Mn made several metals' volumes over 5% too large in our tests."], "caution": "Some of these results are doubtful; see the notes after them.", "values": {"magnetic_order": "antiferromagnetic", "kind_of_order_is_decided_in_this_method": true, "net_moment_μB_per_formula_unit": 0.0, "site_moments_μB": {"Mn1": [3.56, -3.56], "Mn2": [3.56, -3.56]}, "list_of_orders": [{"order": "the ground state's order (spins opposed in all of the Mn1–Mn1 pairs at 3.00 Å, all of the Mn2–Mn2 pairs at 3.00 Å, all of the Mn1–Mn2 pairs at 5.26 Å and none of the Mn2–Mn2 pairs at 6.01 Å)", "energy_meV_per_magnetic_atom": -150}, {"order": "spins opposed in all of the Mn1–Mn1 pairs at 3.00 Å, all of the Mn2–Mn2 pairs at 3.00 Å, half of the Mn1–Mn2 pairs at 5.26 Å and none of the Mn2–Mn2 pairs at 6.01 Å", "energy_meV_per_magnetic_atom": -134}, {"order": "spins opposed in all of the Mn1–Mn1 pairs at 3.00 Å, all of the Mn2–Mn2 pairs at 3.00 Å, all of the Mn1–Mn2 pairs at 5.26 Å and 1/5 of the Mn2–Mn2 pairs at 6.01 Å", "energy_meV_per_magnetic_atom": -133}, {"order": "parallel spins", "energy_meV_per_magnetic_atom": 0}]}, "structure": {"cell": {"a": 4.227, "c": 32.747}, "sites": [["Ba", "2a", 0, 0, 0], ["La", "4e", 0, 0, 0.3304], ["Mn", "4d", 0, 0.5, 0.25], ["Mn", "8g", 0, 0.5, 0.091], ["Si", "4e", 0, 0, 0.1329], ["Si", "4e", 0, 0, 0.2082], ["Si", "4e", 0, 0, 0.449]], "relaxed_in": "r²SCAN", "starting_structure": "a calculated one, made by putting other elements into a structure from the Materials Project or the Crystallography Open Database and relaxing it with the learned potential PET-OMat"}, "ground_state": {"method": "r²SCAN", "program": "dft", "energy_above_hull_meV_per_atom": 11}, "notes_on_the_results": {"notes": ["By their coarse meshes of k-points, the list's energies can be several meV off.", "Spins are opposed in all of the Mn1–Mn1 pairs at 2.99 Å and in all of the Mn2–Mn2 pairs at 2.99 Å.", "This is the lowest state found from 22 collinear starts. The list's distances and energies, per Mn, are from rougher runs with fewer k-points, on the structure relaxed from parallel spins. With the two compared states relaxed and with the full k-points, this state lies 158 meV per Mn below parallel spins. The list leaves out further states, from −104 up."]}}